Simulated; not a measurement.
{"formula": "NiRh4Pt7", "space_group": "P-3m1", "property": "plasma frequency and Fermi velocity", "method": {"name": "r²SCAN", "program": "The DFT code and BoltzTraP2 26.3.1", "known_error": "In our tests on 28 metals, its plasma frequencies missed the measured ones by 13% in the median and were mostly too high, most of all in the magnets Fe and FeSn, at 1.7 and 2.6 times the measured."}, "notes": ["BoltzTraP2 interpolated the bands from 6389 irreducible k-points. The sums over the Fermi surface are at 300 K, without spin–orbit coupling. The plasma frequency is Drude's, unscreened. All electrons are taken to have one mean free path λ, which isn't calculated. Correlations that make electrons heavier are left out.", "These are the figures of the magnetic order that is given, and can change much with that order.", "The remaining notes are on the crystal's structure and ground state.", "The magnetic orders were compared without spin–orbit coupling, which is strong on Rh, and can change which is lowest.", "r²SCAN can give a metal moments that are too large, or that the real one lacks, and can choose the wrong order."], "caution": "The crystal's structure or ground state is in some doubt; see the notes after the results.", "structure": {"cell": {"a": 2.743, "c": 26.751}, "sites": [["Ni", "1a", 0, 0, 0], ["Rh", "2d", "1/3", "2/3", 0.163], ["Rh", "2d", "1/3", "2/3", 0.4173], ["Pt", "1b", 0, 0, 0.5], ["Pt", "2c", 0, 0, 0.2461], ["Pt", "2d", "1/3", "2/3", 0.6662], ["Pt", "2d", "1/3", "2/3", 0.9224]], "relaxed_in": "r²SCAN", "starting_structure": "a calculated one from the Alexandria database"}, "values": {"plasma_frequency_eV": 6.16, "rms_fermi_velocity_1e5_m_per_s": 3.91, "resistivity_times_mean_free_path_1e-16_ohm_m2": 5.91, "lowest_plasma_frequency_eV": 4.11, "highest_plasma_frequency_eV": 6.96, "resistivity_times_mean_free_path_along_best_axis_1e-16_ohm_m2": 4.53, "resistivity_times_mean_free_path_along_worst_axis_1e-16_ohm_m2": 15.1, "spin_polarisation_of_current_percent": 3}, "ground_state": {"method": "r²SCAN", "program": "dft", "energy_above_hull_meV_per_atom": 33, "magnetic_order": "ferromagnetic", "kind_of_order_is_decided_in_this_method": false}, "notes_on_the_results": {"notes": ["The plasma frequency is 6.96 eV in the ab plane and 4.11 along c, with a root mean square of 6.16.", "The resistivity times λ is 4.53 × 10⁻¹⁶ Ω m² in the ab plane and 15.1 along c, with a harmonic mean of 5.91.", "The mean plasma frequency is 4.43 eV for the majority spin and 4.29 eV for the minority spin, which add in squares. In these sums the two spins have 0.71 and 0.67 states per eV and atom, with root-mean-square velocities of 3.92 and 3.89 × 10⁵ m/s. With one relaxation time, the current's spin polarisation is 3%, in favour of the majority spin.", "The remaining notes are on the crystal's structure and ground state.", "The magnetic order is undecided, since the lowest states are too close to rank with confidence."]}, "run_times": {"this_property": ["r²SCAN single point with band energies, 47 runs (12 atoms, 648 k-points, spin-polarised): from 15 s (bands at 61 k-points) to 2.4 min (bands at 160 k-points) on 16 vCPUs, summing to 49 min.", "BoltzTraP2, band interpolation and Boltzmann transport, 5 runs (12 atoms, 57 bands): from 17 s (61 irreducible k-points) to 2.2 min (2,677 irreducible k-points) on 4 vCPUs (AMD EPYC), summing to 4.1 min.", "BoltzTraP2, band interpolation and Boltzmann transport (12 atoms, 57 bands, 6,389 irreducible k-points): 3.6 min on 32 vCPUs (AMD EPYC).", "Together these used 15 vCPU-hours."]}}